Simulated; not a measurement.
{"formula": "Mg5CdO6", "space_group": "C2/m", "property": "point defect", "of": {"defect": "N on O's site", "site": ["O", "4i", 0.2371, 0, 0.7657]}, "method": {"name": "HSE06 supercell at one k-point, with the atoms held where r²SCAN left them after a search in PBEsol, and corrected for its size", "program": "VASP 6.6.1, with our DFT code for the band gap and the permittivities, and pydefect 0.10.1 for the correction"}, "notes": ["Each charge's spin was chosen at a k-point that splits degenerate levels, and in PBEsol unless another came close there, so a higher one may be the true one. Only the nearest neighbours are listed, so longer bonds may be left out.", "The remaining notes are on the crystal's structure and ground state.", "The gap in r²SCAN is typically 20 to 30% too narrow, by our tests."], "caution": "Some of these results are doubtful; see the notes after them.", "values": {"host_band_gap_eV": 4.55, "stable_charges": [1, 0, -1], "transition_levels": [{"charges": "+1/0", "above_valence_band_eV": 0.75, "below_conduction_band_eV": 3.81}, {"charges": "0/-1", "above_valence_band_eV": 1.74, "below_conduction_band_eV": 2.82}]}, "structure": {"cell": {"a": 5.284, "b": 9.145, "c": 5.275, "beta": 109.63}, "sites": [["Mg", "2a", 0, 0, 0], ["Mg", "4g", 0, 0.3331, 0], ["Mg", "4h", 0, 0.1675, 0.5], ["Cd", "2d", 0, 0.5, 0.5], ["O", "4i", 0.2371, 0, 0.7657], ["O", "8j", 0.2373, 0.1761, 0.2434]], "relaxed_in": "r²SCAN", "starting_structure": "a calculated one from the Alexandria database"}, "ground_state": {"method": "r²SCAN", "program": "our DFT code", "energy_above_hull_meV_per_atom": 55, "magnetic_order": "none"}, "notes_on_the_results": {"notes": ["Charges from +1 to −1 were calculated, in a supercell of 96 atoms whose images lie 10.6 Å apart. There, at one mean-value k-point, away from Γ, VASP relaxed ten defect structures with PBEsol, and then, with r²SCAN, the best at each charge that the defect held. A relaxation stops, often at its first step in the second functional, once it is predicted to gain under 4 meV more in the first or 8 meV in the second, and that gain is counted. One that runs out of steps may have up to 50 meV left. The size correction (after Kumagai and Oba) uses a static permittivity of 12.3 to 13.0 by axis. Of two sites it is on the one that is lowest at a charge of −1, by 0.11 eV in PBEsol. Its other charges were started only there, and on another site its levels may differ.", "VASP then ran HSE06 on three of the defect's structures and on the perfect cell, with the atoms held. Those are the states that were stable in r²SCAN or might become so, and the hybrid hasn't tested any other charge. The valence-band top is the perfect cell's highest level, moved by r²SCAN's step from its k-point to the true top, and the gap of 4.6 eV is HSE06's by our DFT code.", "As the Fermi level rises through the gap, the defect's charge goes from +1 to 0, then −1. (+1/0) lies 0.75 eV above the valence-band top and 3.81 eV below the conduction-band bottom. (0/−1) lies 1.74 eV above the valence-band top and 2.82 eV below the conduction-band bottom.", "Counting from the valence-band top, the study from r²SCAN's energies, in the same gap, has (+1/0) at 0.97 eV; (0/−1) at 1.92 eV.", "At a charge of −1, it has 5 Mg at 2.03 to 2.12 Å and 1 Cd at 2.18 Å, where O had 5 Mg at 2.03 to 2.17 Å and 1 Cd at 2.28 Å. At a charge of 0, with one unpaired electron and 59% of the atoms' spin on one N, it has 5 Mg at 2.14 to 2.17 Å and 1 Cd at 2.24 Å, where O had 5 Mg at 2.03 to 2.17 Å and 1 Cd at 2.28 Å. At a charge of +1, with two unpaired electrons and 62% of the atoms' spin on one N, it has 5 Mg at 2.18 to 2.26 Å and 1 Cd at 2.25 Å, where O had 5 Mg at 2.03 to 2.17 Å and 1 Cd at 2.28 Å.", "HSE06 often makes so wide a gap too narrow, by a few tenths of an eV or, in the widest, by over 2 eV, so levels may lie further from one edge or both than is given, and one just inside the true gap may be missed."], "on_the_method": {"known_error": "Only two deep acceptors' levels were checked, which were 0.06 and 0.13 eV deeper than measured."}}, "run_times": {"this_property": ["Our DFT code, r²SCAN single point (12 atoms, 100 k-points): 6 s on 4 vCPUs (AMD EPYC).", "Our DFT code, HSE06 single point with band energies (12 atoms, 36 k-points, bands at 1 k-point): 17 s on 16 vCPUs (AMD EPYC).", "Our DFT code, r²SCAN single point with band energies (12 atoms, 180 k-points, bands at 4 k-points): 9 s on 4 vCPUs (AMD EPYC).", "Our DFT code, r²SCAN DFPT Γ-point phonons, permittivity and Born charges with their ground state (12 atoms, 100 k-points, further k-points of its own for the field's response): 24 s on 16 vCPUs (AMD EPYC).", "pydefect, finite-size charge corrections, 12 runs: 2 to 3 s each on 4 vCPUs, summing to 33 s.", "Its runs, timed or not, include those on the perfect crystal, and the semilocal search for the defect's structures."]}}